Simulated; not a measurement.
{"formula": "Ac2NbVO6", "space_group": "R-3", "property": "effective masses", "method": {"name": "r²SCAN+U without spin–orbit coupling or phonons, as the bare bands' conductivity masses, averaged over each edge's carriers at 300 K", "program": "The DFT code and BoltzTraP2 26.3.1", "known_error": "We have no test on magnets, whose masses depend strongly on the functional and the U."}, "notes": ["A carrier's mass is the harmonic mean over directions.", "The distance to the next band is the least at one k-point, among the states within 0.1 eV of the edge.", "A density-of-states mass is that of one band with both spins which would hold as many carriers.", "Spin–orbit coupling on its heavy atoms can change the masses markedly.", "The moments are held in their order, which a real crystal may have lost at 300 K. Another order, even of nearly the same energy, can halve or double a heavy mass.", "These masses can depend strongly on the U, and with the same U two codes differed by a quarter in one of our tests. Real carriers in such a crystal may hop as small polarons, which are left out.", "Coordinates of k are in the reciprocal axes of the conventional cell.", "The remaining notes are on the crystal's structure and ground state.", "r²SCAN+U can choose the wrong magnetic order, or give one to a crystal that really has none."], "caution": "Some of these results are doubtful; see the notes after them.", "values": {"electron_mass_mₑ": 1.6, "electron_masses_by_direction_mₑ": {"in the ab plane": 1.6, "along c": 1.6}, "electron_density_of_states_mass_mₑ": 1.6, "effective_density_of_conduction_states_at_300_K_per_cm3": 5.1e+19, "conduction_bottom_at": "Γ", "distance_to_the_next_conduction_band_of_its_spin_eV": 0.0, "distance_to_the_conduction_bottom_of_the_other_spin_eV": 0.54, "hole_mass_mₑ": 2.8, "hole_masses_by_direction_mₑ": {"in the ab plane": 8.0, "along c": 1.2}, "hole_density_of_states_mass_mₑ": 4.5, "effective_density_of_valence_states_at_300_K_per_cm3": 2.4e+20, "valence_top_at": "near k = (0.07, 0.07, 1.5)", "distance_to_the_next_valence_band_of_its_spin_eV": "over 3", "distance_to_the_valence_top_of_the_other_spin_eV": 0.59}, "structure": {"cell": {"a": 5.88, "c": 13.551}, "sites": [["Ac", "6c", 0, 0, 0.2491], ["Nb", "3a", 0, 0, 0], ["V", "3b", 0, 0, 0.5], ["O", "18f", 0.003, 0.4332, 0.7478]], "relaxed_in": "r²SCAN+U (U = 1 eV on V)", "starting_structure": "a calculated one from the Alexandria database"}, "ground_state": {"method": "r²SCAN+U", "program": "dft", "energy_above_hull_meV_per_atom": 33, "magnetic_order": "ferrimagnetic"}, "notes_on_the_results": {"notes": ["Two bands of one spin meet at the conduction bottom, to within 5 meV.", "Holes, whose edge lies at a point near k = (0.07, 0.07, 1.5): 7.98 mₑ in the ab plane and 1.21 along c, with a harmonic mean of 2.78. Their density-of-states mass, that of one band with both spins which would hold as many carriers as all their valleys do, is 4.46 mₑ. At the edge's own wavevector, the next band of its spin lies 4.57 eV lower. Among the states within 0.1 eV of the edge, that vertical distance falls to about 4.01 eV. The other spin's edge lies about 0.59 eV lower.", "The gap of these bands, 0.35 eV, is well under HSE06's, 1.39, but HSE06 can overstate the gaps of such compounds, so either may be the nearer.", "The real crystal may be a metal, without these band edges.", "The remaining notes are on the crystal's structure and ground state.", "The lowest calculated mixture of competing phases rests on the fitted energy of V, with which that metal's compounds are usually off by 0.1 eV for each of its atoms, and seldom by over 0.3. Alloys and other metal-rich compounds of V are left out in r²SCAN+U, and one of them might lower the mixture.", "The crystal has moments on Nb, which has no U, and in our tests on such compounds the gap in r²SCAN+U was typically a third of HSE06's."]}, "run_times": {"this_property": ["r²SCAN+U single point with band energies, 6 runs (10 atoms, 324 k-points, spin-polarised): from 9 s (bands at 1 k-point) to 53 s (bands at 320 k-points) on 16 vCPUs, summing to 2.4 min.", "BoltzTraP2, band interpolation and Boltzmann transport (10 atoms, 3 bands, 589 irreducible k-points): 8 s on 4 vCPUs (AMD EPYC).", "Together these used 39 vCPU-minutes."]}}